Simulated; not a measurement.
{"formula": "CrCo5As", "space_group": "P4/mmm", "property": "magnetocrystalline anisotropy and orbital moments", "method": {"name": "r²SCAN with spin–orbit coupling, in the projected form, by second variation, summed by tetrahedra, without the spins' canting", "program": "dft", "known_error": "On 20 ferromagnetic metals in our tests, given their measured structures and orders, it had the measured easy direction for 16 and the anisotropy constant within a factor of two for 10, but another order can reverse its sign. r²SCAN has no unique form for spins that can tilt. On 60 random magnets with small cells, in the DFT code but with smearing, older PAW data and coarser k-meshes, the spin–orbit part in its multicollinear form, which we trust less, differed from the projected form's by a median of 21%, and had the other sign for 6."}, "notes": ["In the calculated order, spins are opposed in all of the Co2–Cr pairs at 2.47 Å and in all of the Co1–Cr pairs at 2.55 Å. An element's sites are numbered as they come in the structure. The real crystal's pattern can be another.", "The anisotropy is for 0 K, and includes the dipolar energy. We haven't tested the orbital moments against measurements.", "The remaining notes are on the crystal's structure and ground state.", "r²SCAN puts the magnetic metals Cr, Fe and Co too low in energy beside many of their compounds, so one that has been made can seem unstable, most of all where that element is among its competing phases.", "r²SCAN can give a metal moments that are too large, or that the real one lacks, and can choose the wrong order."], "structure": {"cell": {"a": 3.612, "c": 6.419}, "sites": [["Cr", "1a", 0, 0, 0], ["Co", "1c", 0.5, 0.5, 0], ["Co", "4i", 0, 0.5, 0.2636], ["As", "1d", 0.5, 0.5, 0.5]], "relaxed_in": "r²SCAN", "starting_structure": "a calculated one from the Alexandria database"}, "values": {"anisotropy_constant_MJ_per_m3": -1.08, "anisotropy_energy_meV_per_magnetic_atom": -0.094, "easy_plane_at_right_angles_to": "c", "direction_is_clear_of_the_k_point_error": true, "orbital_moments_μB": {"spins along c": {"Cr": -0.005, "Co1": 0.06, "Co2": 0.058}, "spins along a": {"Cr": 0.002, "Co1": 0.063, "Co2": 0.07}}}, "ground_state": {"method": "r²SCAN", "program": "dft", "energy_above_hull_meV_per_atom": 278, "magnetic_order": "antiferromagnetic"}, "notes_on_the_results": {"notes": ["Spin–orbit coupling is added to the collinear state by second variation. In r²SCAN the spin moments within atomic spheres are Cr ±2.69, Co1 ±1.56, Co2 ±1.22 μB. The magnetic atoms are taken to be those of Cr, Co1 and Co2.", "The spins lie in the plane at right angles to c. Along c they cost 0.094 meV per magnetic atom more, so K = −1.08 MJ/m³, to within about 0.04 from the k-points and how they are summed.", "In meV per magnetic atom, the energy along a less that along c is made of −0.082 from spin–orbit coupling in second variation with smearing, −0.006 from removing the smearing and −0.007 from the dipolar fields between the atoms (without a sample's shape). Half the change in each element's spin–orbit energy is Cr +0.006, Co −0.080, As −0.006. That splits what two elements cause together equally between them, and would add up to the first part if second order were exact.", "Orbital moments are means over a site's atoms, projected on orthogonalised (Löwdin) atomic orbitals, in second variation, and positive where parallel to the atom's spin.", "The dipolar part is summed over the spin density of the run without spin–orbit coupling. It leaves out each atom's field on itself, taking an atom to be all the points that lie nearest to it. With touching spheres as the atoms, it would be −0.006 meV per magnetic atom, in place of −0.007.", "In its projected form, r²SCAN sees the spin density only along the direction that is being tested, so a tilt of the spins away from that direction has no exchange field. Symmetry lets the spins cant when they lie along some of these directions. The projected form leaves out the energy of that canting, which can exceed the whole anisotropy, and reverse its sign.", "The finest k-mesh has 1,600 points. The directions' energies are summed on it by tetrahedra, which have no smearing but converge more slowly with the k-mesh. The density, the spin and orbital moments and the elements' shares have a Gaussian smearing of 0.1 eV. The PAW data and the cutoff, of 561 eV, are the defaults of the DFT code."]}, "run_times": {"this_property": ["r²SCAN single point (14 atoms, 200 k-points, spin-polarised): 37 s on 4 vCPUs (Intel Xeon).", "NumPy and SciPy, dipolar sum over the spin density: 8 s on 4 vCPUs (Intel Xeon).", "r²SCAN single point with force-theorem magnetic anisotropy, continued from the converged state (14 atoms, 200 k-points, 1,600-point k-mesh for the non-self-consistent bands, spin-polarised): 7.2 min on 4 vCPUs (Intel Xeon).", "Together these used 32 vCPU-minutes."]}}